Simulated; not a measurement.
{"material": "Im-3m Ta(100) on I4₁md NbP(001)", "family": "joints between two conductors", "design": {"substrate": "NbP", "film": "Ta", "fit": 1}, "method": "One abrupt interface between two stoichiometric slabs in vacuum, at 0 K, with the film strained to the substrate. Indices are on the axes of each space group's standard setting. Each crystal was relaxed beforehand in r²SCAN+rVV10 in VASP. The learned potential PET-MAD ranked its faces and endings, and with D3 chose the arrangement, and but for magnetic metals and some other magnets set the film's thinning and inner displacements and each slab's far face, which DFT holds as they are. On earlier builds of our DFT code (PAW, 480 eV, dipole correction), r²SCAN+rVV10 first relaxed up to 6 Å on each side of the interface, and the same atoms of each slab alone, for up to three pairs of endings. The reported pair is the one that then had the highest work of separation less the cost of its two cuts, which is the potential's less what the bare slabs gain in DFT. The (001) of NbP is cut with its metal outermost. Wherever its bare slab's outer plane isn't yet wholly of P, the method starts that slab again with its outer bilayer slid and turned over, so that each Nb lies over an atom of P in the next bilayer, and each P over one of Nb. The film is then joined to the substrate again. PET-MAD, with D3, tries 48 placings of the two relaxed slabs as rigid bodies, and r²SCAN+rVV10 relaxes the best. That cell ends 0.89 J/m² above the first, so the first is reported. In the reported joined cell, NbP's outer plane is still wholly of Nb. The other bare slab is the search's own, and may not be its lowest.", "check_against_measurements": {"summary": "The works were compared with published values for 30 pairs. The 6 pairs of solid elements, whose values rest on estimated surface energies, were 0.27 J/m² off (root mean square), but the 24 of a metal on a carbide, nitride or boride, mostly measured as liquid drops and then raised by 28% (the median by which the solid metals' calculated surface energies exceed their liquids' measured surface tensions), were 1.3 J/m² too high on average, and their differences hardly beat predicting none (1.15 against 1.26 J/m²). The work functions of 41 faces, nearly all of elements, were 0.31 eV off, and 0.11 eV too low on average. Works between other compounds, and the distance, are unchecked. About a fifth of the library was added after this comparison: most of its magnets, ordered alloys and semimetals, every crystal of over 24 atoms, and those with Pr, Nd or a noble gas.", "properties": {"work of separation": {"bar": "missed, with an error in a change of 1.18 J/m², against a bar of 0.45 and 1.44 for predicting no change", "least_change_taken_as_resolved": "1.45 J/m²"}, "contact potential": {"bar": "missed, with an error in a change of 0.41 eV, against a bar of 0.30 and 0.82 for predicting no change", "least_change_taken_as_resolved": "0.45 eV"}}}, "warnings": ["Nothing tests how far the two crystals would react in time, or whether this interface could be grown. Other faces, endings or oxygen contents can give very different values."], "caution": "Some of these results are doubtful; see the notes after them.", "substrate": {"formula": "NbP", "space_group": "I4_1md", "lattice_lengths_A": [3.334, 3.334, 11.399], "face": "(001)", "cells_in_the_ending": 1, "outer_planes_before_relaxing": "Nb, P at 0.9 Å, Nb at 2.8 Å", "on_the_relaxed_bare_face": "each element's outermost atom lies at a depth of 0.0 Å for P and 0.9 Å for Nb", "bare_work_function_eV": 4.59}, "film": {"formula": "Ta", "space_group": "Im-3m", "lattice_lengths_A": [3.294, 3.294, 3.294], "face": "(100)", "cells_in_the_ending": 1, "outer_planes_before_relaxing": "Ta, Ta at 1.6 Å", "note": "The lattice lengths are the unstrained crystal's, and the bare levels the strained film's.", "bare_work_function_eV": 3.91}, "fit": "1 cell of Ta(100) on 1 of NbP(001), with [010] along [010], in 11.1 Å² and 17 atoms; the film is strained by +1.2% and +1.2% in the plane and −1.6% along its normal", "values": {"work_of_separation_J_per_m2": 4.97, "shortest_distance_across_A": 2.66, "contact_potential_eV": -0.69}, "standard_errors": {}, "definitions": {"work_of_separation_J_per_m2": "The energy to part the interface into two relaxed slabs, with the film still strained.", "shortest_distance_across_A": "The shortest distance between an atom of the substrate and one of the film.", "contact_potential_eV": "The film's work function less the substrate's, on the bare faces that join."}, "search": ["the learned potential PET-MAD, with D3's dispersion, relaxed 32 placings, and has a work of separation of 6.61 J/m² for this one, against its own bare slabs", "NbP ends, before relaxing and in one cell of its face, in Nb, P at 0.9 Å, Nb at 2.8 Å"], "other_endings": [], "bonding": "shortest distance across 2.66 Å (Ta–P, the film's atom first); contacts within 1.17 times their covalent radii and 0.7 Å of both atoms' shortest: Ta–P 9.0 per nm² at 2.66 Å, Ta–Nb 45.0 per nm² at 2.92–3.35 Å", "structure": {"cell_A": [[3.334, 0.0, 0.0], [0.0, 3.334, 0.0], [0.0, 0.0, 38.4]], "symbols": "P Nb P Nb P Nb P Nb P Nb Ta Ta Ta Ta Ta Ta Ta", "substrate_atoms": 10, "positions_from_the_learned_potential_A": [[1.67, 1.66, 7.46], [0.0, 3.33, 8.34], [0.0, 1.66, 10.28], [1.67, 3.33, 11.24], [0.0, 0.0, 13.13], [1.67, 1.67, 14.08], [1.66, 0.0, 15.98], [3.33, 1.67, 16.91], [1.66, 1.67, 18.8], [3.33, 0.01, 19.66], [1.66, 1.68, 30.94], [3.32, 0.02, 29.54], [1.66, 1.68, 27.88], [3.33, 0.02, 26.24], [1.66, 1.68, 24.64], [3.33, 0.01, 23.01], [1.66, 1.67, 21.44]], "relaxed_positions_A": [[1.67, 1.66, 7.46], [0.0, 3.33, 8.34], [0.0, 1.66, 10.28], [1.67, 3.33, 11.24], [0.0, 0.0, 13.13], [1.67, 1.67, 14.08], [1.67, 0.0, 15.98], [3.33, 1.67, 16.93], [1.67, 1.67, 18.83], [3.33, 0.0, 19.76], [1.66, 1.67, 31.05], [3.33, 0.0, 29.64], [1.66, 1.67, 27.99], [3.33, 0.01, 26.34], [1.66, 1.67, 24.74], [3.33, 0.0, 23.1], [1.66, 1.67, 21.49]], "largest_force_eV_per_A": 0.07}, "notes_on_the_results": {"warnings": ["Alone, the slab of NbP has rearranged, moving an atom of Nb by 2.0 Å. Its bare levels are that slab's, and the work is measured against it.", "The new slab is one more start, and not a search of the face's reconstructions, and the second joined cell is one more placing. A lower joined cell would have a higher work, and could have another line-up and dipole. The comparison with measurements had each search's own bare slabs and joined cell, so it doesn't test a work that is found this way."]}, "run_times": ["structure search with the learned potential PET-MAD and D3 (17 atoms): 60 s on 16 vCPUs (AMD EPYC).", "r²SCAN+rVV10 relaxation of a slab in our DFT code, 3 runs (7 to 17 atoms): 19 to 45 s each on 16 vCPUs (AMD EPYC, Intel Xeon).", "r²SCAN+rVV10 single point of a slab in our DFT code, 3 runs (7 to 17 atoms): 7 to 17 s each on 16 vCPUs (AMD EPYC, Intel Xeon).", "r²SCAN+rVV10 single point of a slab in our DFT code, 5 runs (7 to 17 atoms): 11 to 88 s each on 8 vCPUs (AMD EPYC, Intel Xeon).", "r²SCAN+rVV10 relaxation of a slab in our DFT code, 2 runs (10 to 17 atoms): 47 to 193 s each on 8 vCPUs (Intel Xeon).", "search of a film's placings with the learned potential PET-MAD and D3 (17 atoms): 40 s on 16 vCPUs (AMD EPYC)."]}